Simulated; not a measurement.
{"formula": "NaH3Se2O6", "space_group": "P2_1/c", "property": "effective masses", "method": {"name": "r²SCAN without spin–orbit coupling or phonons, as the bare bands' conductivity masses, averaged over each edge's carriers at 300 K", "program": "The DFT code and BoltzTraP2 26.3.1", "known_error": "We have no test on bands as narrow as its holes', whose masses depend strongly on the functional, and whose real carriers often hop as small polarons, while in our tests the electrons' masses of 12 semiconductors were 8% off HSE06's."}, "notes": ["A carrier's mass is the harmonic mean over directions.", "The distance to the next band is the least at one k-point, among the states within 0.1 eV of the edge.", "Coordinates of k are in the reciprocal axes of the conventional cell.", "The remaining notes are on the crystal's structure and ground state.", "The gap in r²SCAN is typically 20 to 30% too narrow, by our tests."], "structure": {"cell": {"a": 5.804, "b": 4.853, "c": 11.564, "beta": 118.19}, "sites": [["Na", "2a", 0, 0, 0], ["H", "2b", 0.5, 0, 0], ["H", "4e", 0.2774, 0.0424, 0.6653], ["Se", "4e", 0.3274, 0.6195, 0.832], ["O", "4e", 0.1463, 0.7089, 0.1936], ["O", "4e", 0.332, 0.6741, 0.4531], ["O", "4e", 0.3519, 0.2099, 0.6415]], "relaxed_in": "r²SCAN", "starting_structure": "a calculated one from the Materials Cloud three-dimensional crystals database, as copied in the data set Massive Atomic Diversity"}, "values": {"electron_mass_mₑ": 1.8, "electron_masses_by_direction_mₑ": {"at 12° from the normal to the bc plane": 1.2, "at 12° from c": 2.0, "along b": 3.1}, "electron_density_of_states_mass_mₑ": 2.8, "effective_density_of_conduction_states_at_300_K_per_cm3": 1.2e+20, "conduction_bottom_at": "near k = (0.5, 0.2, 0)", "distance_to_the_next_conduction_band_eV": 0.17, "hole_mass_mₑ": 5.1, "hole_masses_by_direction_mₑ": {"along a": 3.8, "along b": 4.3, "normal to the ab plane": 11}, "hole_density_of_states_mass_mₑ": 9.7, "effective_density_of_valence_states_at_300_K_per_cm3": 7.6e+20, "valence_top_at": "zone-boundary point k = (0, 0.5, 0.5)", "distance_to_the_next_valence_band_eV": 0.0}, "ground_state": {"method": "r²SCAN", "program": "dft", "energy_above_hull_meV_per_atom": 0, "magnetic_order": "none"}, "notes_on_the_results": {"notes": ["Two bands meet at the valence top."]}, "run_times": {"this_property": ["r²SCAN single point with band energies, 6 runs (24 atoms, 36 k-points): from 7 s (bands at 25 k-points) to 21 s (bands at 320 k-points) on 16 vCPUs (AMD EPYC), summing to 92 s.", "r²SCAN single point with band energies (24 atoms, 36 k-points, bands at 1 k-point): 10 s on 4 vCPUs (AMD EPYC).", "BoltzTraP2, band interpolation and Boltzmann transport (24 atoms, 7 bands, 582 irreducible k-points): 39 s on 4 vCPUs (AMD EPYC).", "Together these used 28 vCPU-minutes."]}}